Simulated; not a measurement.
{"formula": "TiH2", "space_group": "Fm-3m", "property": "relaxed structure and ground state", "method": {"name": "BLYP", "program": "dft", "in_general": "The crystal is relaxed with density functional theory in a plane-wave PAW code, using BLYP, a GGA functional, with spin. DFT starts from a learned potential's guess (PET-MAD or PET-OMat) where that lies near the starting structure, and from the starting structure too where the guess goes far. A few collinear magnetic orders are tried wherever a moment survives, and the relaxation keeps the starting symmetry unless such an order lowers it. All this is at 0 K, for perfectly ordered crystals, without zero-point energy, spin–orbit coupling, a Hubbard U or long-range dispersion forces."}, "values": {"volume_Å3_per_atom": 7.46, "density_g_per_cm3": 3.7, "formation_energy_eV_per_atom": -0.432, "band_gap_eV": 0.0, "magnetic_order": "none"}, "structure": {"cell": {"a": 4.473}, "sites": [["Ti", "4a", 0, 0, 0], ["H", "8c", 0.25, 0.25, 0.25]], "relaxed_in": "BLYP", "starting_structure": "a calculated one from the Materials Project", "before_relaxation": {"space_group": "Fm-3m", "cell": {"a": 4.409}, "sites": [["Ti", "4a", 0, 0, 0], ["H", "8c", 0.25, 0.25, 0.25]]}}, "measured": ["Measured at an unlisted temperature, in space group I4/mmm: a = 3.193 Å and c = 4.267 Å (Yakel, Acta Crystallographica 11, 46, 1958; COD 2310984). That crystal had deuterium in place of hydrogen. The relaxed volume is 2.9% larger. The relaxed crystal is more symmetric than the measured one: its cell's shape differs by strains of up to 3.8%."], "notes_on_the_results": {"notes": ["Relaxed TiH₂: space group Fm-3m, 3 atoms in the primitive cell, 7.46 Å³ per atom, 3.70 g/cm³", "Neighbours: Ti has 8 H at 1.94 Å and 12 Ti at 3.16 Å [TiH₈ cube]. H has 4 Ti at 1.94 Å.", "Formation energy: −0.432 eV per atom, from hcp Ti (space group P6_3/mmc) and H₂ molecules.", "Magnetism: no moments.", "This is the lowest state found from five collinear starts. On the structure relaxed from parallel spins, rougher runs with fewer k-points give the states these energies in meV per Ti: parallel, −1.5; no moments, 0. With each relaxed and with the full k-points, the lowest of them loses its moments.", "Band gap (BLYP): none, so it is a metal. The density of states at the Fermi level, averaged over about 0.1 eV, is 0.76 per eV per atom."]}, "run_times": {"this_calculation": ["The learned potential PET-MAD, first guess at the structure, which DFT may not use (3 atoms): 11 s on 4 vCPUs (AMD EPYC).", "BLYP single point, 8 runs: from 2 s (3 atoms, 11×11×11 k-mesh, spin-polarised, light settings) to 6 s (3 atoms, 432 k-points, spin-polarised) on 4 vCPUs (AMD EPYC), summing to 23 s.", "BLYP relaxation, 4 runs (3 atoms): from 3 s (12×12×12 k-mesh, 7 steps) to 6 s (21×21×21 k-mesh, spin-polarised, 4 steps) on 4 vCPUs (AMD EPYC), summing to 19 s.", "BLYP single point with band energies (3 atoms, 2,000 k-points, bands at 298 k-points): 3 s on 4 vCPUs (AMD EPYC).", "Together these used 3.7 vCPU-minutes."]}}